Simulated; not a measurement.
{"formula": "CsHg(NO3)Cl2", "space_group": "P6_3/mmc", "property": "effective masses", "method": {"name": "r²SCAN without spin–orbit coupling or phonons, as the bare bands' conductivity masses, averaged over each edge's carriers at 300 K", "program": "The DFT code and BoltzTraP2 26.3.1", "known_error": "We have no test on bands as narrow as its holes', whose masses depend strongly on the functional, and whose real carriers often hop as small polarons, while in our tests the electrons' masses of 12 semiconductors were 8% off HSE06's."}, "notes": ["A carrier's mass is the harmonic mean over directions.", "The distance to the next band is the least at one k-point, among the states within 0.1 eV of the edge.", "A density-of-states mass gives the effective density of states at 300 K, and can lie under the conductivity mass where a band isn't parabolic.", "Values are capped at 50 mₑ. A heavier mass is only rough, and the interpolation's noise can make it far too light.", "The remaining notes are on the crystal's structure and ground state.", "The gap in r²SCAN is typically 20 to 30% too narrow, by our tests."], "values": {"electron_mass_mₑ": 1.2, "electron_masses_by_direction_mₑ": {"in the ab plane": 1.3, "along c": 1.0}, "electron_density_of_states_mass_mₑ": 1.2, "effective_density_of_conduction_states_at_300_K_per_cm3": 3.1e+19, "conduction_bottom_at": "Γ", "distance_to_the_next_conduction_band_eV": 0.18, "hole_mass_mₑ": "over 50", "hole_masses_by_direction_mₑ": {"in the ab plane": 42, "along c": "over 50"}, "hole_density_of_states_mass_mₑ": 27, "effective_density_of_valence_states_at_300_K_per_cm3": 3.6e+21, "valence_top_at": "Γ", "distance_to_the_next_valence_band_eV": 0.0}, "structure": {"cell": {"a": 5.934, "c": 11.501}, "sites": [["Cs", "2a", 0, 0, 0], ["Hg", "2c", "1/3", "2/3", 0.25], ["N", "2d", "1/3", "2/3", 0.75], ["Cl", "4f", "1/3", "2/3", 0.0494], ["O", "6h", 0.7889, 0.5778, 0.25]], "relaxed_in": "r²SCAN", "starting_structure": "a calculated one from the Open Quantum Materials Database"}, "ground_state": {"method": "r²SCAN", "program": "dft", "energy_above_hull_meV_per_atom": 0, "magnetic_order": "none"}, "notes_on_the_results": {"notes": ["Holes, whose edge lies at Γ: 41.8 mₑ in the ab plane and 960 along c, with a harmonic mean of 61. Their density-of-states mass, with all bands and valleys, is 27.3 mₑ. Two bands meet at the edge."]}, "run_times": {"this_property": ["r²SCAN single point with band energies, 3 runs (16 atoms, 32 k-points): from 10 s (bands at 1 k-point) to 20 s (bands at 30 k-points) on 4 vCPUs (AMD EPYC), summing to 46 s.", "r²SCAN single point with band energies, 3 runs (16 atoms, 32 k-points): from 11 s (bands at 54 k-points) to 19 s (bands at 320 k-points) on 16 vCPUs (AMD EPYC), summing to 46 s.", "BoltzTraP2, band interpolation and Boltzmann transport (16 atoms, 4 bands, 88 irreducible k-points): 3 s on 4 vCPUs (AMD EPYC).", "Together these used 16 vCPU-minutes."]}}